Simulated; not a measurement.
{"formula": "AlPO4", "space_group": "P2_1", "property": "band gap under pressure", "method": {"name": "r²SCAN, from cells of slightly less and more volume with the shape and atoms relaxed, at 0 K", "program": "dft", "known_error": "In our tests of r²SCAN on nine mostly stiff crystals without moments, the gap's dE/d ln V was on average 1.0 eV from the measured one and its dE/dP 7 meV per GPa, though a soft crystal's error per GPa can be many times that."}, "notes": ["The remaining notes are on the crystal's structure and ground state.", "A real form can lie above another if it is made at high pressure or temperature. DFT can also misrank two forms, as r²SCAN puts rutile above anatase, and hcp Co above bcc.", "The gap in r²SCAN is typically 20 to 30% too narrow, by our tests."], "caution": "The crystal's structure or ground state is in some doubt; see the notes after the results.", "structure": {"cell": {"a": 5.091, "b": 8.316, "c": 4.984, "beta": 119.2}, "sites": [["Al", "2a", 0.1709, 0, 0.4251], ["P", "2a", 0.1738, 0.3741, 0.247], ["O", "2a", -0.0557, 0.3855, 0.9057], ["O", "2a", 0.0805, 0.482, 0.4346], ["O", "2a", 0.1923, 0.2005, 0.3494], ["O", "2a", 0.52, 0.9296, 0.7043]], "relaxed_in": "r²SCAN", "starting_structure": "a measured one from the Crystallography Open Database"}, "values": {"gap_slope_with_pressure_meV_per_GPa": 130, "gap_slope_with_log_volume_eV": -2.02, "least_direct_gap_slope_with_log_volume_eV": -1.69, "hydrostatic_bulk_modulus_GPa": 15.5}, "measured": ["Measured on AlPO4 (berlinite, P3121): bulk modulus 36 GPa (single crystal, isothermal, pressure derivative assumed 4, static compression).", "Measured on AlPO4 (berlinite, P3121): bulk modulus 29.3 GPa (single crystal, 298 K, adiabatic).", "Measured on AlPO4 (phase not stated): bulk modulus 36 GPa."], "ground_state": {"method": "r²SCAN", "program": "dft", "energy_above_hull_meV_per_atom": 10, "band_gap_eV": 6.28, "magnetic_order": "none"}, "notes_on_the_results": {"notes": ["With 2% less and more volume (steps of 0.02 in ln V), and the shape and atoms relaxed, the pressure changes by +0.33 and −0.30 GPa, which is a bulk modulus of 15.5 GPa. Each 1% of volume changes a by 0.23%, b by 0.40% and c by 0.46%, and the angles too.", "The r²SCAN gap changes by +40 meV when squeezed and by −41 meV when stretched, so dE/d ln V is −2.02 eV and dE/dP is 130.4 meV per GPa.", "The least direct gap changes by +33 meV when squeezed and by −34 meV when stretched, so its dE/d ln V is −1.69 eV and its dE/dP is 109.0 meV per GPa.", "The remaining notes are on the crystal's structure and ground state.", "The crystal's relaxation moved far from the starting structure.", "The crystal lies 10 meV per atom above another structure of this formula, a measured one (COD 9010367) in space group P3_121."]}, "run_times": {"this_property": ["r²SCAN relaxation in a fixed cell, 9 runs (12 atoms, 216 k-points): from 15 s (4 steps) to 22 s (6 steps) on 16 vCPUs (AMD EPYC), summing to 2.8 min.", "r²SCAN single point with band energies, 3 runs (12 atoms, 48 k-points, bands at 65 k-points): 18 to 28 s each on 4 vCPUs (AMD EPYC), summing to 64 s.", "Together these used 49 vCPU-minutes."]}}